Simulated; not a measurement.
{"formula": "RuSe2", "space_group": "Pa-3", "property": "infrared spectrum", "method": {"name": "r²SCAN, from the harmonic vibrations at Γ and the Born charges", "program": "dft", "known_error": "In our tests of r²SCAN on 200 measured infrared and Raman lines of 41 crystals, half of the frequencies were within 1.6% and nine in ten within 7%, soft ones worst, but no intensity was compared with a measurement."}, "notes": ["By symmetry, the optical modes are Ag + Eg + 3Tg, seen in Raman spectra alone; 5Tu, seen in infrared spectra alone; and 2Au + 2Eu, seen in neither.", "The lines are at their harmonic, transverse frequencies. Stability away from Γ wasn't calculated. Intensities are areas, averaged over directions and for a mole of the formula as it's written. A relative one has the largest as 100, and is null where symmetry forbids the line. Only the main shares of the kinetic energy are given. A line with no motion named may still stretch bonds."], "values": {"infrared_active_lines": 5, "strongest_line_cm-1": 276, "its_intensity_km_per_mol": 769, "total_intensity_km_per_mol": 929, "highest_polar_longitudinal_frequency_cm-1": 304, "lines": [{"frequency_cm-1": 139, "symmetry": "Au", "relative_intensity": null, "raman_active": false, "kinetic_energy": "Se 59%, Ru 41%"}, {"frequency_cm-1": 140, "symmetry": "Tu", "relative_intensity": 0, "raman_active": false, "kinetic_energy": "Se 60%, Ru 40%"}, {"frequency_cm-1": 159, "symmetry": "Eu", "relative_intensity": null, "raman_active": false, "kinetic_energy": "Ru 51%, Se 49%"}, {"frequency_cm-1": 195, "symmetry": "Tu", "relative_intensity": 13, "raman_active": false, "kinetic_energy": "Ru 58%, Se 42%", "motion": "stretches Ru–Se"}, {"frequency_cm-1": 210, "symmetry": "Eg", "relative_intensity": null, "raman_active": true, "kinetic_energy": "Se 100%"}, {"frequency_cm-1": 211, "symmetry": "Au", "relative_intensity": null, "raman_active": false, "kinetic_energy": "Ru 59%, Se 41%"}, {"frequency_cm-1": 213, "symmetry": "Tg", "relative_intensity": null, "raman_active": true, "kinetic_energy": "Se 100%"}, {"frequency_cm-1": 224, "symmetry": "Ag", "relative_intensity": null, "raman_active": true, "kinetic_energy": "Se 100%", "motion": "stretches Se–Se"}, {"frequency_cm-1": 228, "symmetry": "Tu", "relative_intensity": 0, "raman_active": false, "kinetic_energy": "Se 62%, Ru 38%"}, {"frequency_cm-1": 234, "symmetry": "Tu", "relative_intensity": 7, "raman_active": false, "kinetic_energy": "Ru 65%, Se 35%", "motion": "stretches Ru–Se"}, {"frequency_cm-1": 236, "symmetry": "Tg", "relative_intensity": null, "raman_active": true, "kinetic_energy": "Se 100%"}, {"frequency_cm-1": 248, "symmetry": "Eu", "relative_intensity": null, "raman_active": false, "kinetic_energy": "Se 51%, Ru 49%", "motion": "stretches Ru–Se"}, {"frequency_cm-1": 257, "symmetry": "Tg", "relative_intensity": null, "raman_active": true, "kinetic_energy": "Se 100%"}, {"frequency_cm-1": 276, "symmetry": "Tu", "relative_intensity": 100, "raman_active": false, "kinetic_energy": "Ru 61%, Se 39%", "motion": "stretches Ru–Se"}]}, "structure": {"cell": {"a": 5.971}, "sites": [["Ru", "4a", 0, 0, 0], ["Se", "8c", 0.3803, 0.3803, 0.3803]], "relaxed_in": "r²SCAN", "starting_structure": "a measured one from the Crystallography Open Database"}, "ground_state": {"method": "r²SCAN", "program": "dft", "energy_above_hull_meV_per_atom": 0, "magnetic_order": "none"}, "notes_on_the_results": {"notes": ["The Born charges, as means over directions and each element's atoms, are −4.36 for Ru and 2.18 for Se. A flat surface's strongest phonon polariton, at which the permittivity is −1, lies at 302 cm⁻¹.", "The remaining notes are on the crystal's structure and ground state.", "At its size, the gap in r²SCAN is typically 20 to 40% too narrow, by our tests, and can be under half the real one."]}, "run_times": {"this_property": ["r²SCAN DFPT Γ-point phonons, permittivity and Born charges with their ground state (12 atoms, 108 k-points, 108-point k-mesh for the density and further k-points of its own for the field's response): 57 s on 16 vCPUs (AMD EPYC)."]}}